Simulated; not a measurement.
{"formula": "YbAl2S4", "space_group": "Cccm", "property": "phonon spectrum", "method": {"name": "harmonic phonons by finite displacements in r²SCAN", "program": "The DFT code for the forces and phonopy 4.13 for the interpolation, with our own scripts for the force constants and sums", "known_error": "In our tests of r²SCAN on insulators without moments, the highest optical frequency at Γ, without any longitudinal shift, was typically 1.3% from the measured one (91 crystals) and the entropy at 298 K 1.2% (62), with nine in ten within about 6 and 4%, but one soft polar mode was 30% too low."}, "notes": ["The force constants are from frozen waves at 6 distinct wavevectors, on a superlattice that is at least 11 Å across.", "The LO–TO splitting is from Born charges and ε∞ found by perturbation theory with r²SCAN.", "The sums over the modes are given whether or not the crystal survives to each temperature, and leave out anharmonicity and thermal expansion.", "An instability between the calculated wavevectors could be missed, as could a weak one to a uniform strain.", "The Debye temperature is that of a Debye spectrum with the same mean frequency, and can lie far from the usual one, which rests on the sound waves.", "The dispersion's lines are in the reciprocal axes of the conventional cell, and run from Γ up to the wave that doubles the primitive cell. A point with * is interpolated, which is least sure for the lowest branches, and can make a real mode imaginary. At ζ = 0 the longitudinal modes have their shift for that direction.", "Wavevectors q are in the reciprocal axes of the conventional cell. After ≡ comes the shortest equivalent one.", "The values leave out spin–orbit coupling.", "The remaining notes are on the crystal's structure and ground state.", "r²SCAN binds trivalent Yb too weakly, by about 0.6 eV for each Yb atom beyond its usual error, and divalent YbCl₂ by 0.4, in our tests against measurement.", "r²SCAN puts ytterbium's filled 4f states too high, so the real gap may be much wider than r²SCAN's.", "With spin–orbit coupling a gap in r²SCAN is usually too narrow, so it needn't be nearer the real one than the gap without."], "values": {"has_imaginary_modes": false, "highest_frequency_cm-1": 527, "optical_frequencies_at_gamma_cm-1": [47, 57, 68, 82, 90, 90, 99, 101, 129, 129, 134, 164, 173, 175, 182, 187, 195, 205, 212, 214, 220, 290, 291, 308, 322, 363, 363, 368, 381, 384, 386, 392, 396, 447, 456, 458, 496, 519, 522], "frequencies_at_zone_boundary_cm-1": {"q = (0, 0, 1/2)": [33, 33, 38, 38, 66, 66, 79, 79, 86, 86, 120, 120, 138, 138, 166, 166, 184, 184, 185, 185, 213, 213, 219, 219, 291, 291, 314, 314, 363, 363, 374, 374, 385, 385, 395, 395, 457, 457, 493, 493, 520, 520], "q = (1/2, 1/2, 0)": [48, 50, 54, 59, 68, 76, 105, 107, 123, 123, 137, 138, 139, 140, 149, 161, 177, 182, 186, 190, 200, 218, 224, 225, 229, 230, 350, 352, 355, 359, 368, 377, 378, 384, 432, 448, 465, 467, 480, 490, 499, 524], "q = (1/2, 1/2, 1/2)": [50, 53, 59, 64, 65, 67, 103, 111, 121, 123, 138, 139, 140, 140, 158, 168, 171, 175, 193, 193, 193, 217, 224, 225, 229, 231, 351, 352, 353, 356, 368, 379, 379, 383, 432, 448, 463, 465, 485, 496, 498, 516], "q = (1, 0, 0) ≡ (0, 1, 0)": [54, 57, 59, 63, 69, 82, 83, 89, 104, 114, 127, 139, 140, 140, 149, 153, 159, 182, 190, 194, 196, 203, 216, 218, 287, 288, 323, 337, 364, 365, 368, 374, 375, 381, 408, 413, 447, 490, 492, 499, 522, 525], "q = (1, 0, 1/2) ≡ (0, 1, 1/2)": [55, 55, 62, 62, 71, 71, 100, 100, 116, 116, 121, 121, 137, 137, 151, 151, 173, 173, 191, 191, 208, 208, 210, 210, 288, 288, 330, 330, 365, 365, 374, 374, 375, 375, 411, 411, 471, 471, 496, 496, 524, 524]}, "dispersion_cm-1": {"(ζ, 0, 0)": {"ζ = 0": [0, 0, 0, 47, 57, 74, 84, 90, 90, 99, 101, 129, 129, 134, 164, 173, 175, 182, 187, 195, 205, 213, 214, 220, 290, 291, 308, 321, 363, 363, 368, 381, 384, 386, 396, 423, 447, 458, 496, 513, 519, 522], "ζ = 1/2*": [50, 51, 58, 58, 61, 77, 110, 114, 116, 116, 136, 137, 139, 143, 145, 163, 173, 182, 185, 194, 205, 212, 224, 226, 227, 230, 349, 351, 357, 363, 374, 376, 377, 378, 438, 442, 466, 466, 482, 485, 505, 525], "ζ = 1": [54, 57, 59, 63, 69, 82, 83, 89, 104, 114, 127, 139, 140, 140, 149, 153, 159, 182, 190, 194, 196, 203, 216, 218, 287, 288, 323, 337, 364, 365, 368, 374, 375, 381, 408, 413, 447, 490, 492, 499, 522, 525]}, "(0, ζ, 0)": {"ζ = 0": [0, 0, 0, 47, 57, 68, 81, 90, 97, 101, 108, 129, 129, 134, 164, 173, 175, 182, 187, 195, 205, 212, 220, 224, 290, 291, 308, 321, 363, 363, 368, 381, 384, 386, 392, 408, 447, 456, 492, 496, 519, 522], "ζ = 1/2*": [35, 42, 50, 59, 63, 77, 78, 92, 105, 113, 117, 118, 131, 136, 161, 166, 175, 179, 181, 194, 205, 213, 213, 219, 287, 290, 315, 328, 365, 365, 368, 378, 380, 381, 402, 411, 447, 475, 492, 496, 520, 524], "ζ = 1": [54, 57, 59, 63, 69, 82, 83, 89, 104, 114, 127, 139, 140, 140, 149, 153, 159, 182, 190, 194, 196, 203, 216, 218, 287, 288, 323, 337, 364, 365, 368, 374, 375, 381, 408, 413, 447, 490, 492, 499, 522, 525]}, "(0, 0, ζ)": {"ζ = 0": [0, 0, 0, 47, 57, 68, 81, 90, 90, 99, 114, 129, 129, 134, 164, 173, 175, 182, 187, 195, 205, 212, 214, 231, 290, 291, 308, 321, 363, 363, 368, 381, 384, 386, 392, 396, 456, 458, 490, 496, 519, 522], "ζ = 1/4*": [16, 22, 36, 45, 49, 72, 83, 84, 87, 92, 115, 126, 134, 136, 164, 172, 177, 183, 186, 192, 209, 212, 214, 228, 291, 291, 309, 319, 363, 363, 370, 379, 384, 386, 393, 396, 456, 458, 491, 495, 519, 522], "ζ = 1/2": [33, 33, 38, 38, 66, 66, 79, 79, 86, 86, 120, 120, 138, 138, 166, 166, 184, 184, 185, 185, 213, 213, 219, 219, 291, 291, 314, 314, 363, 363, 374, 374, 385, 385, 395, 395, 457, 457, 493, 493, 520, 520]}}, "density_of_states": {"bin_width_cm-1": 40, "percent_of_modes": [1, 13, 10, 12, 12, 11, 2, 1, 6, 13, 4, 6, 7, 2]}, "mean_frequency_cm-1": 248, "mean_frequency_by_element_cm-1": {"Yb": 66, "Al": 331, "S": 252}, "debye_temperature_of_the_mean_frequency_K": 476, "widest_gap_cm-1": 17, "branch_groups": [{"branches": 26, "range_cm-1": [0, 291], "kinetic_energy_percent": {"S": 59, "Yb": 23, "Al": 18}}, {"branches": 8, "range_cm-1": [308, 386], "kinetic_energy_percent": {"S": 71, "Al": 29}}, {"branches": 8, "range_cm-1": [392, 527], "kinetic_energy_percent": {"Al": 62, "S": 38}}], "zero_point_energy_meV_per_atom": 46.1, "vibrational_free_energy_meV_per_atom": {"50 K": 46, "100 K": 42, "200 K": 27, "298 K": 3, "600 K": -112, "1000 K": -322}, "vibrational_entropy_J_per_K_mol_atoms": {"50 K": 3.2, "100 K": 9.1, "200 K": 19.8, "298 K": 27.8, "600 K": 43.9, "1000 K": 56.4}, "isochoric_heat_capacity_J_per_K_mol_atoms": {"50 K": 5.7, "100 K": 11.8, "200 K": 18.7, "298 K": 21.6, "600 K": 24.0, "1000 K": 24.6}, "isochoric_specific_heat_at_298_K_J_per_g_K": 0.425, "mean_on_site_force_constant_N_per_m": {"Yb": 52, "Al": 210, "S": 149}, "rms_displacement_along_one_axis_at_298_K_Å": {"Yb": 0.114, "Al": 0.094, "S": 0.097}, "rms_displacement_along_one_axis_at_0_K_Å": {"Yb": 0.041, "Al": 0.052, "S": 0.053}, "rms_displacement_by_axis_at_298_K_Å": {"Yb": {"a": 0.126, "b": 0.11, "c": 0.104}, "Al": {"a": 0.076, "b": 0.101, "c": 0.102}, "S": {"a": 0.089, "b": 0.103, "c": 0.099}}}, "structure": {"cell": {"a": 5.947, "b": 10.077, "c": 10.096}, "sites": [["Yb", "4a", 0, 0, 0.25], ["Al", "8l", 0.0013, 0.2633, 0], ["S", "8k", 0.25, 0.25, 0.1689], ["S", "8l", 0.2298, 0.918, 0]], "relaxed_in": "r²SCAN", "starting_structure": "a guess, made by putting other elements into another crystal's structure, and relaxing or resizing it with learned potentials"}, "ground_state": {"method": "r²SCAN", "program": "dft", "energy_above_hull_meV_per_atom": 1, "magnetic_order": "none"}, "notes_on_the_results": {"notes": ["The optical frequencies at Γ are without the shift of the longitudinal modes, which takes none above the highest.", "The zone's boundary is listed only where a wave doubles the cell. The softest mode there has 55% of its kinetic energy on Yb, 32% on S and 13% on Al, and moves the atoms mostly along b. Yb moves furthest."]}, "run_times": {"this_property": ["r²SCAN single point (14 atoms, 128 k-points): 43 s on 4 vCPUs (Intel Xeon).", "r²SCAN single point, 58 runs: from 15 s (14 atoms, 128 k-points) to 84 s (28 atoms, 64 k-points) on 16 vCPUs (Intel Xeon), summing to 41 min.", "r²SCAN DFPT permittivity and Born charges with their ground state (14 atoms, 81 k-points, 160-point k-mesh for the field's response in a reduced basis, 448-point k-mesh for the sum of the electric susceptibility): 3.5 min on 16 vCPUs (Intel Xeon).", "phonopy, phonon spectrum and thermal properties from given force constants (14 atoms): 2 s on 4 vCPUs (AMD EPYC).", "phonopy, phonon density of states from given force constants (14 atoms): 2 s on 4 vCPUs (AMD EPYC).", "phonopy, phonon dispersion from given force constants (14 atoms): 2 s on 4 vCPUs (AMD EPYC).", "Together these used 12 vCPU-hours."]}}